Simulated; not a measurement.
{"formula": "Lu2Ge2O7", "space_group": "P-1", "property": "point defect", "of": {"defect": "Zr on Lu's site", "site": ["Lu", "2i", 0.2447, 0.8444, 0.8366]}, "method": {"name": "r²SCAN supercell at one k-point, searched from several starting structures in PBEsol, corrected for its size, and set against HSE06's band edges", "program": "VASP 6.6.1, with our DFT code for the band edges and the permittivity, and pydefect 0.10.1 for the correction"}, "notes": ["Where Zr has a partly filled d or f shell, its levels are less sure, since r²SCAN misplaces such a shell.", "Each charge's spin was chosen at a k-point that splits degenerate levels, and in PBEsol unless another came close there, so a higher one may be the true one. Only the nearest neighbours are listed, so longer bonds may be left out. HSE06 often makes so wide a gap too narrow, by a few tenths of an eV or, in the widest, by over 2 eV, so levels may lie further from one edge or both than is given, and one just inside the true gap may be missed. The edges' error also passes into the formation energies of charged states, and of those with a shallow or localised carrier.", "The remaining notes are on the crystal's structure and ground state.", "The gap in r²SCAN is typically 20 to 30% too narrow, by our tests."], "caution": "Some of these results are doubtful; see the notes after them.", "structure": {"cell": {"a": 6.583, "b": 6.795, "c": 6.824, "alpha": 83.87, "beta": 63.16, "gamma": 82.19}, "sites": [["Lu", "2i", 0.2313, 0.4462, 0.2434], ["Lu", "2i", 0.2447, 0.8444, 0.8366], ["Ge", "2i", 0.2302, 0.9387, 0.3514], ["Ge", "2i", 0.298, 0.3336, 0.7299], ["O", "2i", 0.0385, 0.9008, 0.6403], ["O", "2i", 0.1369, 0.1613, 0.9271], ["O", "2i", 0.1435, 0.4632, 0.5959], ["O", "2i", 0.2555, 0.7657, 0.1692], ["O", "2i", 0.3516, 0.5114, 0.87], ["O", "2i", 0.3921, 0.1442, 0.2453], ["O", "2i", 0.4481, 0.7937, 0.4518]], "relaxed_in": "r²SCAN", "starting_structure": "a calculated one from the Open Quantum Materials Database"}, "values": {"host_band_gap_eV": 5.3, "stable_charges": [1, 0], "further_charges_may_be_stable": true, "transition_levels": [{"charges": "+1/0", "above_valence_band_eV": null, "below_conduction_band_eV": null}], "formation_energy_with_fermi_level_at_valence_band_top_eV": {"+1": -2.72, "0": null}, "formation_energy_with_fermi_level_in_mid_gap_eV": -0.06, "growth_for_these_energies": {"favours_the_defect": "most", "chemical_potentials_from_elements_at_0_K_eV": {"Zr": -5.89, "Lu": -5.83}, "in_equilibrium_with": ["the phases into which the crystal would decompose, in its place", "elemental Ge", "solid GeO₂ from the Materials Project", "solid Lu₆Ge₄O₁₇ from the Materials Project", "solid ZrGeO₄ from the Materials Project"]}, "unpaired_electrons": {"+1": 0, "0": 1}}, "ground_state": {"method": "r²SCAN", "program": "our DFT code", "energy_above_hull_meV_per_atom": 46, "magnetic_order": "none"}, "notes_on_the_results": {"notes": ["Charges from +1 to −3 were calculated, in a supercell of 88 atoms whose images lie 9.9 Å apart. There, at one mean-value k-point, away from Γ, VASP relaxed 20 defect structures with PBEsol, and then, with r²SCAN, the best at each charge that the defect held. A relaxation stops, often at its first step in the second functional, once it is predicted to gain under 4 meV more in the first or 8 meV in the second, and that gain is counted. One that runs out of steps may have up to 50 meV left. The size correction (after Kumagai and Oba) uses a static permittivity of 11.0 to 14.9 by axis. Of two sites it is on the one that is lowest at a charge of +1, by 0.34 eV in PBEsol. Its other charges were started only there, and on another site its levels may differ.", "Aligned by the mean electrostatic potential, HSE06's valence-band top lies 0.82 eV below r²SCAN's, and its conduction-band bottom 0.33 eV above r²SCAN's, whose gap is 4.15 eV with the supercell's settings. Unless it is said below, a deep level stays put while those edges move, so its depth changes by that edge's shift.", "At a charge of +1, it has 7 O at 2.10 to 2.30 Å, where Lu had 7 O at 2.21 to 2.39 Å. At a charge of −3, it has 7 O at 1.95 to 2.32 Å, where Lu had 7 O at 2.21 to 2.39 Å, and lies 0.3 Å off the site. At a charge of 0 the defect has the localised electron. 28% of its orbital is on one Ge, with 45% in all on three O and 7% on one Zr nearby. The Ge's 4 bonds to O, of 1.77 Å, lengthen by between 0.06 and 0.09 Å. The Ge moves 0.28 Å relative to those neighbours.", "At a charge of −1 it or the atoms near it can rearrange, but the best such structure that was found misses being stable by 0.07 eV where it comes nearest: it has 7 O at 2.17 to 2.32 Å, where Lu had 7 O at 2.21 to 2.39 Å.", "These energies put the crystal 5 meV per atom above its competing phases of other formulas, which is within the functional's error, so it is taken as level with them, which narrows the chemical potentials' range or fixes them.", "The following capture's numbers are only for information, and aren't settled, since the energy of one of its two charges isn't. At a charge of 0 the defect can capture a hole from the valence-band top, which frees 4.67 eV. The atoms then move, by 3.9 amu^½ Å in mass-weighted distance, and give 2.03 eV to phonons, so the emission peaks at 2.64 eV. Of that relaxation, 0.33 eV is the correction for the cell's size, mostly for the ions' polarisation beyond it. The motion and its forces are only those within the cell. By the forces that set off that motion, the phonons' mean energy is 62 meV, and so the Huang–Rhys factor is 33. That makes the band 0.83 eV wide at half its height in the cold, and 0.91 eV at 300 K. The two states' parabolas cross 0.86 eV up, which is the classical barrier to capture without light. Any error in HSE06's gap passes into these energies.", "At a charge of 0 the electron is loosely trapped. In our tests such ones came out up to 1.1 eV deeper than in HSE06, so that charge's energy and levels aren't settled. Whether a charge more negative than 0 is stable isn't known, since that turns on an energy that this method can't give.", "These numbers aren't settled, and are only for information. With the Fermi level at the valence-band top, the formation energy came out at 1.96 eV at a charge of 0, 6.88 eV at −1, 11.77 eV at −2 and 16.50 eV at −3. A localised carrier's energy is from an orbital of the distorted cell without it, and moves with its band edge from r²SCAN to HSE06. Counted from the valence-band top, the runs put the level (+1/0) at 4.67 eV and the level (0/−3) at 4.85 eV.", "O₂ is taken as no richer than at 1000 K and 1 bar, and all else is at 0 K. With the Fermi level less than 2.72 eV above the valence-band top its energy is below zero, so it would form until it had pushed the Fermi level back.", "The remaining notes are on the crystal's structure and ground state.", "The crystal's relaxation began in space group P1 with 22 atoms in the primitive cell, and ended within 0.03 Å of the higher symmetry of space group P-1.", "The crystal lies 46 meV per atom above another structure of this formula, one built by analogy with a form of Ho₂Ge₂O₇, in space group Fd-3m.", "Another structure of this formula, a measured one (COD 1563634) in space group P4_12_12, lies 28 meV per atom below the crystal."], "on_the_method": {"known_error": "Twenty donors' levels were 0.15 eV from measured ones on average, but the seven deeper than 0.1 eV were 0.4 off and the worst 1.4; formation energies were 0.5 eV off for Schottky and Frenkel pairs, nearly all in halides, and a like calculation of neutral oxygen vacancies was 0.8 eV off."}}, "run_times": {"this_property": ["Our DFT code, r²SCAN single point (22 atoms, 36 k-points): 20 s on 4 vCPUs (AMD EPYC).", "Our DFT code, r²SCAN single point (22 atoms, 180 k-points): 25 s on 16 vCPUs (AMD EPYC).", "Our DFT code, HSE06 single point with band energies (22 atoms, 3×3×3 k-mesh, bands at 1 k-point): 1.9 min on 16 vCPUs (AMD EPYC).", "Our DFT code, r²SCAN single point with band energies (22 atoms, 80 k-points, bands at 4 k-points): 16 s on 16 vCPUs (AMD EPYC).", "Our DFT code, r²SCAN DFPT Γ-point phonons, permittivity and Born charges with their ground state (22 atoms, 36 k-points, further k-points of its own for the field's response): 54 s on 16 vCPUs (AMD EPYC).", "pydefect, finite-size charge corrections, 28 runs: 1 to 3 s each on 4 vCPUs, summing to 62 s.", "Its runs, timed or not, include those on the perfect crystal, and any on an element, but not those behind its hull of competing phases."]}}